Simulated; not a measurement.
{"formula": "TaCo5Ga4", "space_group": "P4/mmm", "property": "magnetocrystalline anisotropy and orbital moments", "method": {"name": "r²SCAN with spin–orbit coupling, in the projected form, by second variation, summed by tetrahedra", "program": "dft", "known_error": "On 20 ferromagnetic metals in our tests, given their measured structures and orders, it had the measured easy direction for 16 and the anisotropy constant within a factor of two for 10, but another order can reverse its sign. r²SCAN has no unique form for spins that can tilt. On 60 random magnets with small cells, in the DFT code but with smearing, older PAW data and coarser k-meshes, the spin–orbit part in its multicollinear form, which we trust less, differed from the projected form's by a median of 21%, and had the other sign for 6. In the projected form, second variation came within 10% of self-consistent runs for 56 of the 58 of those that had both."}, "notes": ["With so heavy an element, second variation can be a third off a self-consistent result.", "The anisotropy is for 0 K, and includes the dipolar energy. We haven't tested the orbital moments against measurements.", "The remaining notes are on the crystal's structure and ground state.", "r²SCAN puts the magnetic metals Cr, Fe and Co too low in energy beside many of their compounds, so one that has been made can seem unstable, most of all where that element is among its competing phases.", "r²SCAN can give a metal moments that are too large, or that the real one lacks, and can choose the wrong order."], "caution": "The crystal's structure or ground state is in some doubt; see the notes after the results.", "values": {"anisotropy_constant_MJ_per_m3": 0.25, "anisotropy_energy_meV_per_magnetic_atom": 0.039, "easy_axis": "b", "hard_axis": "c", "direction_is_clear_of_the_k_point_error": true, "orbital_moments_μB": {"spins along b": {"Co1": 0.038, "Co2": 0.072, "Co3": 0.034}, "spins along a": {"Co1": 0.037, "Co2": 0.077, "Co3": 0.038}}}, "structure": {"cell": {"a": 2.885, "c": 14.761}, "sites": [["Ta", "1a", 0, 0, 0], ["Co", "1d", 0.5, 0.5, 0.5], ["Co", "2h", 0.5, 0.5, 0.1139], ["Co", "2h", 0.5, 0.5, 0.3096], ["Ga", "2g", 0, 0, 0.211], ["Ga", "2g", 0, 0, 0.4039]], "relaxed_in": "r²SCAN", "starting_structure": "a guess, made by putting other elements into a known structure and scaling its cell"}, "ground_state": {"method": "r²SCAN", "program": "dft", "energy_above_hull_meV_per_atom": 64, "magnetic_order": "antiferromagnetic"}, "notes_on_the_results": {"notes": ["In the calculated order, spins are opposed in all of the Co1–Co3 pairs at 2.81 Å and in half of the Co1–Co1 pairs at 2.88 Å. An element's sites are numbered as they come in the structure. The real crystal's pattern can be another.", "Spin–orbit coupling is added to the collinear state by second variation. In r²SCAN the spin moments within atomic spheres are Co1 ±0.79, Co2 ±1.34, Co3 ±0.86 μB.", "The easiest direction is b. Spins along a cost 0.0388 meV per magnetic atom more, and along c, the hardest, 0.0717. The barrier between the first two is K = 0.253 MJ/m³, to within about 0.014 from the k-points and how they are summed. The order has less symmetry than the crystal, and this is for the domain whose spins are reversed by the shortest step along b and kept by that along a.", "In meV per magnetic atom, the energy along a less that along b is made of +0.049 from spin–orbit coupling in second variation with smearing, +0.000 from removing the smearing and −0.011 from the dipolar fields between the atoms (without a sample's shape). Half the change in each element's spin–orbit energy is Ta +0.080, Co −0.034, Ga +0.006. That splits what two elements cause together equally between them, and would add up to the first part if second order were exact.", "Orbital moments are means over a site's atoms, projected on orthogonalised (Löwdin) atomic orbitals, in second variation, and positive where parallel to the atom's spin.", "The dipolar part is summed over the spin density of the run without spin–orbit coupling. It leaves out each atom's field on itself, taking an atom to be all the points that lie nearest to it. With touching spheres as the atoms, it would be −0.010 meV per magnetic atom, in place of −0.011.", "In its projected form, r²SCAN sees the spin density only along the direction that is being tested, so a tilt of the spins away from that direction has no exchange field.", "The finest k-mesh has 1,440 points. The directions' energies are summed on it by tetrahedra, which have no smearing but converge more slowly with the k-mesh. The density, the spin and orbital moments and the elements' shares have a Gaussian smearing of 0.1 eV. The PAW data and the cutoff, of 561 eV, are the defaults of the DFT code.", "The remaining notes are on the crystal's structure and ground state.", "In its magnetic order, a distortion strains the crystal by up to 2.2%, which is averaged out in the structure that is given."]}, "run_times": {"this_property": ["r²SCAN single point (20 atoms, 180 k-points, spin-polarised): 74 s on 8 vCPUs (Intel Xeon).", "NumPy and SciPy, dipolar sum over the spin density: 16 s on 8 vCPUs (Intel Xeon).", "r²SCAN single point with force-theorem magnetic anisotropy, continued from the converged state, 2 runs (20 atoms, 180 k-points, spin-polarised): 4.8 min and 15 min (1,440-point k-mesh for the non-self-consistent bands) on 8 vCPUs (Intel Xeon).", "Together these used 2.9 vCPU-hours."]}}